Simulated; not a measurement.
{"formula": "BaCa2RhO5", "space_group": "Immm", "property": "a calculation that gave no result", "of": {"calculation": "the electrons' response", "settings": {"functional": "hse06"}}, "method": {"name": "the electrons' response in HSE06, for the crystal as relaxed in r²SCAN", "program": "dft"}, "notes": ["The remaining notes are on the crystal's structure and ground state.", "r²SCAN can choose the wrong magnetic order, or give one to a crystal that really has none."], "caution": "The crystal's structure or ground state is in some doubt; see the notes after the results.", "structure": {"cell": {"a": 3.774, "b": 5.823, "c": 11.277}, "sites": [["Ba", "2a", 0, 0, 0], ["Ca", "4j", 0.5, 0, 0.2862], ["Rh", "2c", 0.5, 0.5, 0], ["O", "2d", 0.5, 0, 0.5], ["O", "8l", 0, 0.2344, 0.3648]], "relaxed_in": "r²SCAN", "starting_structure": "a calculated one, made by putting other elements into a structure from the Materials Project or the Crystallography Open Database and relaxing it with the learned potential PET-OMat"}, "ground_state": {"method": "r²SCAN", "program": "dft", "energy_above_hull_meV_per_atom": 17, "magnetic_order": "antiferromagnetic"}, "notes_on_the_results": {"notes": ["The electrons, or their response, did not reach self-consistency.", "The remaining notes are on the crystal's structure and ground state.", "In its magnetic order, a distortion shifts atoms by up to 0.02 Å, which is averaged out in the structure that is given.", "Without a U, the gap in r²SCAN of a compound with moments on an open d shell can be several times too narrow.", "The ground state leaves out spin–orbit coupling, which is strong on Rh, and can change or remove the moments, and with them the order and any gap."]}, "run_times": {"this_calculation": ["HSE06 single point (36 atoms, 25 k-points, spin-polarised): 67 s on 16 vCPUs (AMD EPYC).", "HSE06 DFPT permittivity and Born charges with their ground state, stopped by an error, 2 runs (36 atoms, 25 k-points, spin-polarised): 23 to 29 min each on 32 vCPUs (Intel Xeon).", "Together these used 28 vCPU-hours."]}}